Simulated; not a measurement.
{"formula": "Sr3Y3ScS8", "space_group": "R-3m", "property": "optical response and colour of a metal", "method": {"name": "r²SCAN", "program": "dft", "known_error": "In our tests on 21 metals, its reflectance near 633 nm missed the measured one by 4 percentage points in the median, but by 19 to 28 in copper, TiN and AuAl₂, and in an earlier test by 38 in VN."}, "notes": ["The spectrum is that of independent particles, without local fields or spin–orbit coupling. The free electrons' damping isn't calculated, but taken as 0.1 eV. The transitions between bands are smeared by 0.1 eV, and their lifetimes, which would smooth peaks and dips, are left out.", "A reflectance is a flat surface's at normal incidence, and the colour is that of its mirror reflection in daylight. They and ε are means over polarisations. The film is free-standing and has that mean ε, and the sunlight is AM1.5G. The sphere is far smaller than the wavelength, and a value for a range is a mean over photon energy.", "The lowest plasmon is taken as the first energy at which ε₁ rises through zero with an ε₂ under 2, or under 5 if that zero is sharp. The strongest peak of energy loss can lie far higher."], "structure": {"cell": {"a": 7.925, "c": 20.483}, "sites": [["Sr", "9d", 0.5, 0, 0.5], ["Y", "9e", 0.5, 0, 0], ["Sc", "3a", 0, 0, 0], ["S", "6c", 0, 0, 0.2567], ["S", "18h", 0.1606, 0.8394, 0.0726]], "relaxed_in": "r²SCAN", "starting_structure": "a calculated one from the Alexandria database"}, "values": {"unscreened_plasma_energy_of_free_electrons_eV": 3.13, "least_unscreened_plasma_energy_over_polarisations_eV": 2.93, "polarisation_of_plasmon_and_onset": "none, as they are those of the mean ε", "lowest_plasmon_eV": 1.47, "interband_onset_eV": null, "width_of_clear_window_above_plasmon_eV": 2.1, "reflectance_percent": {"450 nm": 13, "550 nm": 10, "633 nm": 6, "650 nm": 6}, "permittivity_at_633_nm": {"ε1": 2.6, "ε2": 0.61}, "interband_ε2": {"0.5 eV": 6.1, "0.75 eV": 2.2, "1 eV": 1.2, "1.25 eV": 0.77, "1.5 eV": 0.29, "2 eV": 0.48, "3 eV": 0.34, "5 eV": 4.6}, "colour_CIELAB": {"L*": 37, "a*": -4, "b*": -9, "C*": 10}, "sunlight_absorbed_by_an_opaque_piece_percent": 69, "daylight_through_a_10_nm_film_percent": 91, "width_of_hyperbolic_range_eV": 0.0, "absorption_of_a_small_sphere_in_water_um2_per_um3": {"400 to 700 nm": 2.9, "700 to 1350 nm": 25}, "mean_interband_ε2_from_800_to_2500_nm": 1.9}, "ground_state": {"method": "r²SCAN", "program": "dft", "energy_above_hull_meV_per_atom": 34, "magnetic_order": "none"}, "notes_on_the_results": {"notes": ["The free electrons' plasma energy is 3.13 eV (3.2 across c and 2.9 along c). With the transitions between bands, the lowest plasmon lies at 1.47 eV, where the mean ε₁ rises through zero and ε₂, with the free electrons' part, is 0.61. By axis, the lowest plasmons are: 1.51 eV across c and 1.37 eV along c.", "Up to 8 eV, the mean ε₂ of the transitions between bands has local peaks of 0.64 at 2.4 eV, 4.9 at 3.9 eV, 7.2 at 5.7 eV and 7.5 at 7.1 eV. It is already over 1 at 0.3 eV, the lowest energy that is looked at, so no onset is given. But it falls under 1 higher up. Counting only energies below 5 eV, it stays there longest from 1.18 eV, and that stretch ends at 3.57 eV. It stays under 1 from the plasmon up to 3.57 eV, which is a clear window of 2.10 eV.", "At 633 nm, depending on the polarisation, it reflects 5% across c and 8% along c, a contrast of 3 points.", "Between 0.5 and 5 eV, a small sphere of it in water absorbs with its most prominent peak at 1.22 eV, where its cross-section for each volume is 79 μm² per μm³ and ε is −3.4 + 1.2i for the polarisation that absorbs most. The sphere's plasmon needs ε₁ near −3.5 and a small ε₂.", "From 7.52 eV to 7.86 eV, ε₁ is negative for one polarisation and positive for another, and that is the widest of several such stretches. But to count as hyperbolic it has to be larger in size than ε₂ in both, and no such range is 0.05 eV wide. Within that stretch it comes nearest at 7.79 eV, where ε is −0.45 + 6.0i across c and 0.48 + 6.8i along c.", "The remaining notes are on the crystal's structure and ground state.", "The ground state's Fermi level lies about 0.9 eV above a gap of about 2.0 eV, with 2 electrons between them for every 15 atoms."]}, "run_times": {"this_property": ["r²SCAN single point with independent-particle optics (15 atoms, 196 k-points, 201 bands, k·p interpolation between the k-points): 68 s on 4 vCPUs (AMD EPYC)."]}}